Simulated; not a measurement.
{"formula": "C8H10Cu2I3NO2", "space_group": "P-1", "property": "Bader charges", "method": {"name": "r²SCAN+rVV10, with Bader's analysis of the density", "program": "our DFT code", "known_error": "In our tests on over 100 crystals, our DFT code's and VASP's mean charges of an element differed by 0.01 e in the median, and by about 0.3 e at most, in perchlorates, where our DFT code's match a calculation with all the electrons."}, "notes": ["Sites are numbered by element in the order of the structure's list, and are given only where an element's atoms differ by 0.05 e or more.", "A Bader charge is not an oxidation state: in a salt it's usually smaller, and in an alloy it also counts how the atoms share the space.", "Our own script averages the atoms' charges, and gives any maximum of the density on a bond between two like atoms of a non-metal or metalloid to those atoms.", "The values leave out spin–orbit coupling.", "The remaining notes are on the crystal's structure and ground state.", "r²SCAN binds monovalent Cu in halides too weakly against divalent Cu and the metal, by 0.3 to 0.5 eV for each Cu atom in our tests against measurement. So it makes the real CuCl, CuBr and CuI unstable, and halides with less Cu too stable.", "r²SCAN+rVV10 puts Cu's and Ag's filled d levels too high, so such a compound's gap is typically 0.6 to 1.1 eV too narrow, and can close."], "caution": "The crystal's structure or ground state is in some doubt; see the notes after the results.", "values": {"mean_charges_e": {"N": -1.34, "H": 0.11, "Cu": 0.33, "C": 0.42, "O": -1.19, "I": -0.45}, "charges_of_unlike_sites_e": {"H1": 0.15, "H2": 0.14, "H3": 0.17, "H4": 0.12, "H5": 0.07, "H6": 0.06, "H7": 0.1, "H8": 0.08, "H9": 0.08, "H10": 0.11, "C1": 0.46, "C2": 0.03, "C3": 0.47, "C4": 0.04, "C5": 0.0, "C6": 0.26, "C7": 0.39, "C8": 1.69, "O1": -1.15, "O2": -1.23, "I1": -0.5, "I2": -0.44, "I3": -0.42}, "mean_basin_volumes_Å3": {"N": 11.2, "H": 6.2, "Cu": 15.1, "C": 9.5, "O": 15.8, "I": 45.8}}, "structure": {"cell": {"a": 8.041, "b": 8.552, "c": 10.907, "alpha": 87, "beta": 70.92, "gamma": 80}, "sites": [["N", "2i", 0.1431, 0.0159, 0.2759], ["H", "2i", 0.0787, 0.878, 0.1529], ["H", "2i", 0.1271, 0.7254, 0.4974], ["H", "2i", 0.1954, 0.1645, 0.3975], ["H", "2i", 0.2493, 0.0269, 0.7493], ["H", "2i", 0.3177, 0.4192, 0.5177], ["H", "2i", 0.2936, 0.2691, 0.6388], ["H", "2i", 0.3496, 0.8212, 0.231], ["H", "2i", 0.3721, 0.9752, 0.1136], ["H", "2i", 0.3647, 0.4473, 0.6648], ["H", "2i", 0.4105, 0.0039, 0.2628], ["Cu", "2i", 0.0708, 0.5712, 0.0617], ["Cu", "2i", 0.3633, 0.4459, 0.0659], ["C", "2i", 0.024, 0.963, 0.232], ["C", "2i", 0.0883, 0.8146, 0.5728], ["C", "2i", 0.0907, 0.1266, 0.3701], ["C", "2i", 0.1557, 0.9833, 0.7131], ["C", "2i", 0.214, 0.8718, 0.613], ["C", "2i", 0.3329, 0.9497, 0.2172], ["C", "2i", 0.3692, 0.3622, 0.5927], ["C", "2i", 0.4096, 0.8151, 0.5547], ["O", "2i", 0.4443, 0.7046, 0.4648], ["O", "2i", 0.4783, 0.1353, 0.4132], ["I", "2i", 0.1163, 0.54, 0.2902], ["I", "2i", 0.2024, 0.2553, 0.9677], ["I", "2i", 0.3509, 0.703, 0.9063]], "relaxed_in": "r²SCAN+rVV10", "starting_structure": "a measured one from the Crystallography Open Database"}, "ground_state": {"method": "r²SCAN+rVV10", "program": "our DFT code", "energy_above_hull_meV_per_atom": 177, "magnetic_order": "none"}, "notes_on_the_results": {"notes": ["The remaining notes are on the crystal's structure and ground state.", "Its volume ends 7% smaller than in the measured structure from which it began. The calculation leaves out thermal and zero-point expansion.", "The ground state's band edges weren't searched for again with spin–orbit coupling, so its gap with that may be too wide."]}, "run_times": {"this_property": ["Our DFT code, r²SCAN+rVV10 single point with Bader charges (52 atoms, 72 k-points): 67 s on 16 vCPUs (AMD EPYC)."]}}